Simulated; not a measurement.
{"formula": "Ti5NbSn2", "space_group": "P-4m2", "property": "a calculation that gave no result", "of": {"calculation": "magnetocrystalline anisotropy", "settings": {"functional": "r2SCAN", "self-consistent": false}}, "method": {"name": "magnetocrystalline anisotropy, for the crystal as relaxed in r²SCAN", "program": "dft"}, "notes": ["The remaining notes are on the crystal's structure and ground state.", "r²SCAN can give a metal moments that are too large, or that the real one lacks, and can choose the wrong order."], "structure": {"cell": {"a": 5.3, "c": 5.195}, "sites": [["Ti", "1a", 0, 0, 0], ["Ti", "4k", 0.2511, 0.5, 0.2581], ["Nb", "1d", 0, 0, 0.5], ["Sn", "2g", 0, 0.5, 0.754]], "relaxed_in": "r²SCAN", "starting_structure": "a calculated one from the Open Quantum Materials Database"}, "ground_state": {"method": "r²SCAN", "program": "dft", "energy_above_hull_meV_per_atom": 29, "magnetic_order": "ferromagnetic"}, "notes_on_the_results": {"notes": ["The anisotropy is not settled, since the spins' response to spin–orbit coupling could not be solved."]}, "run_times": {"this_calculation": ["r²SCAN single point with force-theorem magnetic anisotropy, stopped by an error (8 atoms, 250 k-points, spin-polarised): 44 s on 16 vCPUs (AMD EPYC)."]}}